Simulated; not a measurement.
{"material": "amorphous Ho₂O₃ on GaN", "family": "amorphous insulators on GaN and silicon carbide", "design": {"channel": "GaN", "host": "Ho", "guest": null, "share": 0.1, "nitrogen": 0}, "what": "one cell of amorphous Ho₂O₃", "formula": "Ho38O57", "method": "Quenched from the melt with the learned potential PET-MAD, which also gave the vibrations, and relaxed with its cell in r²SCAN (our DFT code). The gap with vibrations is from one snapshot, so its difference from the gap at rest is noisy. A gap is at Γ. It passes over one filled level for every 20 anions, and up to as many empty ones that are spread over fewer than ten atoms. The optical permittivity is from r²SCAN in VASP.", "check_against_measurements": {"summary": "Barriers for holes were compared with 18 photoemission values from three groups, mostly of simple oxides on GaN. A change of insulator within one group's values was 0.63 eV off, against 1.03 eV for predicting no change, but among the metal oxides alone it was hardly better than predicting no change. Barriers for electrons failed the same check (1.6 eV off, no better than no change), and oxynitrides, the interface's own dipole and the other properties are unchecked.", "properties": {"barrier for holes": {"bar": "missed, with an error in a change of 0.63 eV, where 0.5 was allowed and predicting no change gives 1.03", "least_change_taken_as_resolved": "0.65 eV"}}, "failed": {"barrier for electrons": "an error in a change of 1.63 eV, against a bar of 0.50 and 1.60 for predicting no change"}}, "known_limit": "Against 12 measured cases on GaN and SiC, ten of this method's conduction edges were within about 0.8 eV, as often high as low. MgO's was about 3 eV too low, and that of an oxide of Al and Ti 1.5 eV too high. So a change in the barrier for electrons between insulators was no better than predicting none. Where our DFT code holds a lanthanide's 4f shell in the core, it uses pslibrary's PAW files with an added f projector. That projector was set by agreement with VASP, so a repeat in VASP isn't wholly independent.", "caveats": ["The learned potential treated Ho as Y. DFT has Ho with its 4f shell in the core, so the edges leave out any 4f levels.", "By our own rule, a cell is partly crystallised if its cations' strongest Bragg peak is over half a perfect crystal's. Glassy ones have 0.15 to 0.4 of it, and some lie between.", "The hybrid's gaps of these glasses can miss those of real films by about 2 eV either way. Silica's is 9.9 eV against a measured 8.9 (Afanas'ev and Stesmans, 2000), and MgO's barriers on GaN are 2.3 eV for holes and 0.1 for electrons, against a measured 1.2 and 2.8 (Supardan and colleagues, 2019)."], "quench_ps": 13.8, "partly_crystallised": false, "density_g_cm3": 8.485, "optical_permittivity_zz": 3.832, "gap_ev": {"r2scan": 3.914, "hse06": 4.873, "dielectric_dependent_pbe0": 5.705, "dielectric_dependent_pbe0_with_vibrations": 5.472}, "cations": {"Ho": {"anions_around": 6.053, "median_bond_angstrom": 2.257}}, "largest_force_left_ev_angstrom": 0.014, "structure_from_learned_potential": {"lattice_angstrom": [[11.363, 0.0, 0.0], [0.0, 11.363, 0.0], [0.0, 0.0, 11.363]], "sites_fractional": [["Ho", 0.4753, 0.3404, 0.0792], ["Ho", 0.2509, 0.377, 0.3717], ["O", 0.7468, 0.3269, 0.2791], ["Ho", 0.7096, 0.3501, 0.8929], ["O", 0.3753, 0.9692, 0.9005], ["O", 0.3939, 0.8178, 0.6809], ["O", 0.4731, 0.6991, 0.4672], ["Ho", 0.2109, 0.4306, 0.8214], ["O", 0.1712, 0.0692, 0.7982], ["Ho", 0.9262, 0.9068, 0.143], ["O", 0.2443, 0.9538, 0.3025], ["O", 0.9465, 0.5359, 0.1868], ["Ho", 0.1017, 0.6217, 0.2721], ["O", 0.7297, 0.8217, 0.2302], ["O", 0.8472, 0.0426, 0.0139], ["O", 0.9086, 0.7846, 0.9925], ["O", 0.932, 0.9964, 0.7764], ["O", 0.1315, 0.5441, 0.9678], ["O", 0.6841, 0.1256, 0.4843], ["Ho", 0.5073, 0.8434, 0.8414], ["Ho", 0.527, 0.0519, 0.0624], ["O", 0.6066, 0.439, 0.7475], ["Ho", 0.0321, 0.6861, 0.8732], ["O", 0.6074, 0.1103, 0.2279], ["Ho", 0.6852, 0.9806, 0.3466], ["O", 0.0633, 0.2939, 0.8886], ["Ho", 0.5176, 0.5362, 0.3688], ["O", 0.711, 0.5673, 0.3243], ["O", 0.4124, 0.2352, 0.467], ["Ho", 0.7523, 0.6, 0.7069], ["Ho", 0.8762, 0.9022, 0.6156], ["Ho", 0.7972, 0.1874, 0.1407], ["Ho", 0.7933, 0.4137, 0.4485], ["Ho", 0.2983, 0.5977, 0.067], ["O", 0.2144, 0.7249, 0.4297], ["O", 0.3662, 0.442, 0.9572], ["O", 0.9281, 0.2977, 0.5364], ["Ho", 0.669, 0.1326, 0.674], ["O", 0.1796, 0.8003, 0.9219], ["O", 0.6258, 0.2245, 0.0203], ["O", 0.1057, 0.5014, 0.4249], ["Ho", 0.1027, 0.8853, 0.423], ["Ho", 0.3333, 0.0669, 0.4292], ["Ho", 0.767, 0.4827, 0.1555], ["O", 0.3588, 0.5189, 0.7235], ["O", 0.4556, 0.6445, 0.2175], ["O", 0.6096, 0.3962, 0.4926], ["Ho", 0.8007, 0.8975, 0.8833], ["O", 0.9911, 0.7886, 0.2825], ["O", 0.3823, 0.178, 0.0299], ["O", 0.4506, 0.7039, 0.9667], ["O", 0.994, 0.0295, 0.5134], ["O", 0.084, 0.9983, 0.0679], ["Ho", 0.0366, 0.3926, 0.0822], ["Ho", 0.5765, 0.7577, 0.1162], ["Ho", 0.9753, 0.179, 0.3787], ["O", 0.4587, 0.3741, 0.265], ["O", 0.4489, 0.895, 0.1565], ["O", 0.1674, 0.2027, 0.4297], ["O", 0.2293, 0.7393, 0.1721], ["O", 0.8694, 0.7502, 0.7493], ["Ho", 0.015, 0.0993, 0.9195], ["Ho", 0.4467, 0.3588, 0.6244], ["Ho", 0.2289, 0.8853, 0.7545], ["Ho", 0.5567, 0.8354, 0.57], ["Ho", 0.247, 0.9065, 0.0702], ["O", 0.8453, 0.3504, 0.0391], ["O", 0.5927, 0.6962, 0.7429], ["O", 0.8587, 0.0488, 0.2783], ["O", 0.066, 0.5005, 0.7209], ["O", 0.8412, 0.4826, 0.8215], ["O", 0.6279, 0.8967, 0.9812], ["O", 0.5027, 0.1957, 0.7371], ["O", 0.2296, 0.99, 0.5687], ["Ho", 0.8248, 0.7194, 0.3731], ["Ho", 0.368, 0.797, 0.3159], ["Ho", 0.0398, 0.6103, 0.5684], ["Ho", 0.128, 0.1409, 0.6191], ["O", 0.7324, 0.845, 0.4874], ["O", 0.966, 0.7774, 0.5084], ["O", 0.3633, 0.4825, 0.4839], ["O", 0.6163, 0.487, 0.0197], ["O", 0.2639, 0.2782, 0.7038], ["O", 0.4875, 0.9433, 0.4237], ["Ho", 0.9431, 0.3517, 0.7335], ["Ho", 0.5756, 0.2467, 0.3672], ["O", 0.1516, 0.724, 0.6848], ["Ho", 0.3213, 0.6524, 0.5849], ["O", 0.6625, 0.9433, 0.7197], ["Ho", 0.4988, 0.5523, 0.8535], ["Ho", 0.3442, 0.154, 0.8423], ["O", 0.8445, 0.5726, 0.5385], ["O", 0.2078, 0.4692, 0.1958], ["O", 0.7988, 0.2282, 0.7744], ["O", 0.9916, 0.2504, 0.2027]]}, "structure_after_r2scan": {"lattice_angstrom": [[11.212, -0.506, -0.115], [-0.506, 11.378, 0.191], [-0.115, 0.191, 11.04]], "sites_fractional": [["Ho", 0.4756, 0.3172, 0.0859], ["Ho", 0.1721, 0.3944, 0.4306], ["O", 0.7667, 0.3296, 0.276], ["Ho", 0.6885, 0.3233, 0.8732], ["O", 0.3763, 0.9559, 0.9131], ["O", 0.3855, 0.8002, 0.6899], ["O", 0.4629, 0.6829, 0.4749], ["Ho", 0.2218, 0.4281, 0.8132], ["O", 0.1811, 0.0569, 0.8056], ["Ho", 0.9051, 0.9142, 0.1418], ["O", 0.2647, 0.9516, 0.2989], ["O", 0.9551, 0.5624, 0.1071], ["Ho", 0.0801, 0.6387, 0.2544], ["O", 0.7378, 0.8232, 0.2368], ["O", 0.8507, 0.0537, 0.9969], ["O", 0.8714, 0.7856, 0.9984], ["O", 0.9351, 0.0304, 0.756], ["O", 0.1483, 0.5377, 0.9561], ["O", 0.7331, 0.1249, 0.4683], ["Ho", 0.501, 0.8356, 0.8517], ["Ho", 0.523, 0.0359, 0.0681], ["O", 0.6194, 0.4566, 0.7523], ["Ho", 0.0083, 0.6786, 0.9099], ["O", 0.5908, 0.1163, 0.2344], ["Ho", 0.6602, 0.966, 0.3358], ["O", 0.0643, 0.295, 0.8716], ["Ho", 0.5107, 0.523, 0.3725], ["O", 0.7128, 0.5706, 0.2966], ["O", 0.4888, 0.1856, 0.527], ["Ho", 0.7541, 0.6106, 0.7203], ["Ho", 0.8731, 0.9193, 0.6038], ["Ho", 0.7967, 0.1884, 0.1242], ["Ho", 0.8099, 0.4412, 0.4376], ["Ho", 0.3037, 0.5833, 0.0872], ["O", 0.1985, 0.7139, 0.4325], ["O", 0.364, 0.4268, 0.9715], ["O", 0.9542, 0.3201, 0.5139], ["Ho", 0.6469, 0.1327, 0.6461], ["O", 0.1451, 0.8158, 0.9331], ["O", 0.6207, 0.2077, 0.0189], ["O", 0.9733, 0.5579, 0.3989], ["Ho", 0.1094, 0.8898, 0.4175], ["Ho", 0.3476, 0.0717, 0.4368], ["Ho", 0.7739, 0.4803, 0.1377], ["O", 0.3792, 0.5128, 0.7264], ["O", 0.4505, 0.6363, 0.2247], ["O", 0.6175, 0.4026, 0.491], ["Ho", 0.7929, 0.9081, 0.8714], ["O", 0.9922, 0.804, 0.2759], ["O", 0.3712, 0.1499, 0.0459], ["O", 0.4518, 0.6907, 0.9782], ["O", 0.0016, 0.0368, 0.4918], ["O", 0.078, 0.0043, 0.0785], ["Ho", 0.0378, 0.3958, 0.0712], ["Ho", 0.5924, 0.7463, 0.1276], ["Ho", 0.9212, 0.1732, 0.3824], ["O", 0.482, 0.3595, 0.2675], ["O", 0.5012, 0.8838, 0.1984], ["O", 0.2073, 0.2132, 0.4559], ["O", 0.238, 0.7396, 0.1664], ["O", 0.872, 0.7748, 0.7507], ["Ho", 0.0281, 0.1018, 0.9163], ["Ho", 0.4608, 0.3581, 0.6307], ["Ho", 0.2254, 0.8717, 0.7606], ["Ho", 0.5551, 0.8177, 0.582], ["Ho", 0.2326, 0.9175, 0.0781], ["O", 0.8444, 0.3518, 0.01], ["O", 0.6031, 0.7053, 0.7664], ["O", 0.8327, 0.0476, 0.2581], ["O", 0.1342, 0.4713, 0.621], ["O", 0.9222, 0.5269, 0.7655], ["O", 0.6295, 0.8979, 0.9882], ["O", 0.529, 0.2179, 0.774], ["O", 0.2299, 0.9835, 0.5715], ["Ho", 0.8266, 0.7232, 0.3798], ["Ho", 0.3705, 0.7885, 0.3246], ["Ho", 0.0121, 0.6248, 0.5918], ["Ho", 0.1341, 0.1294, 0.6224], ["O", 0.7257, 0.8452, 0.4864], ["O", 0.9691, 0.7943, 0.5181], ["O", 0.3508, 0.4585, 0.4835], ["O", 0.6205, 0.464, 0.0133], ["O", 0.2842, 0.2712, 0.7176], ["O", 0.4842, 0.9366, 0.447], ["Ho", 0.9531, 0.3515, 0.7136], ["Ho", 0.6003, 0.2482, 0.37], ["O", 0.148, 0.7013, 0.71], ["Ho", 0.3023, 0.6315, 0.5925], ["O", 0.6497, 0.9524, 0.7193], ["Ho", 0.5068, 0.5478, 0.8697], ["Ho", 0.3558, 0.1463, 0.8504], ["O", 0.8025, 0.598, 0.5438], ["O", 0.1766, 0.4776, 0.2261], ["O", 0.7847, 0.2546, 0.729], ["O", 0.9814, 0.2559, 0.2034]]}, "run_times": ["r²SCAN and HSE06 on the channel's crystal in our DFT code (4 atoms): 11 s on 16 vCPUs (Intel Xeon).", "melt, quench and vibrations of the glass with PET-MAD, 6 runs (95 atoms): 888 to 1,069 s each on 4 vCPUs (Intel Xeon).", "r²SCAN relaxation of the glass in our DFT code, 6 runs (95 atoms): 86 to 418 s each on 16 vCPUs (AMD EPYC).", "levels of the glass in our DFT code, once with HSE06 and twice with dielectric-dependent PBE0, 6 runs (95 atoms): 182 to 625 s each on 16 vCPUs (AMD EPYC, Intel Xeon).", "melt and quench of the insulator on the channel with PET-MAD, 10 runs (277 atoms): 748 to 1,591 s each on 16 vCPUs (AMD EPYC, Intel Xeon).", "r²SCAN relaxation of the stack in our DFT code, 10 runs (367 atoms): 427 to 1,681 s each on 16 vCPUs (Intel Xeon)."]}